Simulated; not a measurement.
{"formula": "La8CoRu2", "space_group": "C2/m", "property": "orbital make-up of the electronic states", "method": {"name": "r²SCAN, with Löwdin's projections of the states", "program": "our DFT code", "known_error": "In our tests on 61 crystals, our DFT code and VASP agreed within 0.05 eV on a centre and 1 point on a share nine times in ten, but another choice of orbitals often changes a share by 10 to 60% of itself, and typically moves a centre by 0.1 eV, or by 0.3 for an early metal's d and 0.7 for a metal's p."}, "notes": ["Our DFT code projects the states on free atoms' orbitals, made orthogonal by Löwdin's method, and our own script averages over energy, so counts and shares are approximate.", "A shell's centre is the mean energy of the middle 80% of its filled states, over all its element's atoms, and its marks are the means around their 10% and 90% points. Its count includes its share of the bonds, so a formally empty shell has one too.", "Energies are from the Fermi level, and states are counted down to −12 eV, or −17 for La 5d. A shell may have gaps between its marks, so its centre is a mean and needn't be a level. Weight in a distant band can pull a mark far out, and the centre too.", "Densities of states are of both spins, and are converged to about 5%, except beside narrow peaks and in dips. Those at the Fermi level are averaged over about 0.1 eV, so beside a steep edge they take in its tail.", "The rest of the states lies in shells that aren't named, such as most elements' outer s, or in no orbital, as between the atoms. Most metals' empty p shells aren't projected on, so their neighbours' counts and shares take in part of that weight.", "The d shell of La is wide enough to take in part of the neighbours' states, so its weight in the filled states and at the Fermi level can be too high.", "The f shell of La is empty in the free atom, so its count is mixed in from other states, and its weight in the filled states and at the Fermi level depends much on the projection.", "The remaining notes are on the crystal's structure and ground state.", "r²SCAN puts the magnetic metals Cr, Fe and Co too low in energy beside many of their compounds, so one that has been made can seem unstable, most of all where that element is among its competing phases."], "structure": {"cell": {"a": 12.451, "b": 8.829, "c": 6.562, "beta": 102.94}, "sites": [["La", "4i", 0.155, 0, 0.7949], ["La", "4i", 0.4109, 0, 0.2291], ["La", "8j", 0.1282, 0.2068, 0.2876], ["Co", "2a", 0, 0, 0], ["Ru", "4i", 0.3183, 0, 0.6073]], "relaxed_in": "r²SCAN", "starting_structure": "a calculated one from the Alexandria database"}, "values": {"filled_shells": {"La 5d": {"electrons_per_atom": 2.2, "centre_eV": -1.45, "lower_mark_eV": -2.8, "upper_mark_eV": -0.2}, "La 4f": {"electrons_per_atom": 0.2, "centre_eV": -1.44, "lower_mark_eV": -2.5, "upper_mark_eV": -0.2}, "Co 3d": {"electrons_per_atom": 7.9, "centre_eV": -1.69, "lower_mark_eV": -2.4, "upper_mark_eV": -1.0}, "Ru 4d": {"electrons_per_atom": 7.4, "centre_eV": -2.21, "lower_mark_eV": -2.8, "upper_mark_eV": -1.2}}, "states_at_the_fermi_level_per_eV_per_atom": 0.96, "mean_states_per_eV_per_atom_in_ranges_from_the_fermi_level": {"−1.5 to 0 eV": 1.1, "−0.3 to 0 eV": 1.03, "0 to 0.3 eV": 0.84, "0 to 1.5 eV": 1.31}, "shares_at_the_fermi_level_percent": {"La 5d": 72, "La 4f": 6, "Co 3d": 5, "Ru 4d": 5, "the rest": 12}, "states_at_the_fermi_level_per_eV_per_atom_of_its_element": {"La 5d": 0.94, "La 4f": 0.083, "Co 3d": 0.55, "Ru 4d": 0.26}}, "ground_state": {"method": "r²SCAN", "program": "our DFT code", "energy_above_hull_meV_per_atom": 71, "magnetic_order": "none"}, "repeats": [{"of": "the analysis of the shells", "report": ["Our own script projected VASP's r²SCAN states of our DFT code's structure on free atoms' orbitals, made orthogonal by Löwdin's method, so counts and shares are approximate.", "Filled states per atom, of the shells that this analysis covers, with their centre, and in brackets their mean energies around the 10% and the 90% mark: La 5d, 2.2 electrons at −1.45 eV (−2.75 to −0.22); La 4f, 0.2 electrons at −1.46 eV (−2.53 to −0.22); Co 3d, 7.9 electrons at −1.69 eV (−2.40 to −0.97); Ru 4d, 7.3 electrons at −2.21 eV (−2.77 to −1.23).", "Energies are from the Fermi level, and states are counted down to −12 eV, or −17 for La 5d. A shell may have gaps between its marks, and a little weight in a distant band can pull either one far out. The d shell of La is wide enough to take in part of its neighbours' states, so its count can be too high. The f shell of La is empty in the free atom, so what is counted in it is mixed in from other states, and depends much on the projection."]}, {"of": "the analysis of the Fermi level", "report": ["Our own script projected VASP's r²SCAN states of our DFT code's structure on free atoms' orbitals, made orthogonal by Löwdin's method, so counts and shares are approximate.", "States at the Fermi level, per eV and per atom of each element: La 5d 0.958, La 4f 0.089, Co 3d 0.560 and Ru 4d 0.262. So the states there are 71% La 5d, 7% La 4f, 5% Co 3d, 5% Ru 4d and 12% in other orbitals. The d shell of La is wide enough to take in part of its neighbours' states, so its share can be too high. The f shell of La is empty in the free atom, so its share depends much on the projection.", "All the states, of both spins, per eV and atom: 0.975 at the Fermi level. Below it they average 1.036 over 0.3 eV and 1.100 over 1.5 eV, and above it 0.837 and 1.302.", "Within 1.5 eV of the Fermi level, and averaged over about 0.1 eV, that density is highest (1.83) at +1.35 eV. It is lowest (0.80) at −0.35 eV."]}], "notes_on_the_results": {"notes": ["Within 1.5 eV of the Fermi level the density of states, per eV and atom and averaged over about 0.1 eV, is highest (1.85) at +1.35 eV. Within 1.5 eV of the Fermi level it is lowest (0.80) at −0.35 eV."]}, "run_times": {"this_property": ["Our DFT code, r²SCAN single point with density of states (11 atoms, 150 k-points, 891-point k-mesh for the density of states): 65 s on 16 vCPUs (AMD EPYC)."]}}